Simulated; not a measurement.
{"molecule": "MoCp2(OMe)2", "what": "How bis(cyclopentadienyl)dimethoxomolybdenum ionises, takes up an electron and breaks into ions, in the gas", "formula": "C12H16MoO2", "ligands": {"Cp": "cyclopentadienyl", "OMe": "methoxo"}, "about": "Each species is calculated as one molecule in vacuum, in its lowest form found. Molecules are chosen to fill series, and some have never been made.", "series": ["The ions of MoCp2X2, in the gas", "The ions of MoCpₙ(OMe)2, in the gas", "The ions of MoCp2(OMe)ₙ, in the gas", "Ions by the loss of Cp from MoCp2X2, in the gas", "Ions by the loss of Cp from MoCp2(OMe)ₙ, in the gas", "Ions by the loss of X from MoCp2X2, in the gas", "Ions by the loss of OMe from MoCpₙ(OMe)2, in the gas"], "method": {"program": "PySCF 2.15.1, with density fitting. Our own code converges most of its orbitals, by direct minimisation, moves the atoms, and does some of its sums in a faster order.", "structures": "Relaxed in ωB97X-D3(BJ) and def2-TZVP (def2-SVP on C and H past 12 atoms), with core potentials beyond Kr, and with diffuse s and p functions for an anion. Differences of its forces gave the harmonic vibrations. Hirshfeld's charges and spins rest on spherical, spin-restricted Hartree–Fock atoms in their ground configurations, with fractional fillings.", "search": "A neutral's shapes, conformers and spins were searched with the learned potential OrbMol-v2, and then with DFT. Each ion was relaxed in its likely spins, first in def2-SVP, from the neutral's structure, from forms that the potential proposed and, with up to 8 atoms, from stretched and bent ones. It's the lowest form that any start reached, even if its bonds changed. Other isomers weren't searched for, and may lie lower.", "energies": "Differences of single points on those structures, with all electrons and scalar relativity (X2C), in x2c-TZVPPall with diffuse s, p and d functions (on H, x2c-TZVPall with a diffuse s). Each electronic state is the lowest found in ωB97X-D3(BJ), and the other methods start from it. Open shells are unrestricted, and so is a singlet where that was found to lower it. The main method is ωB97M-V, whose VV10 term is added after convergence, and B2GP-PLYP is a double hybrid. Each species has the spin that is lowest in ωB97M-V, unless all three other functionals put another lower. PBE0, and r²SCAN more so, tend to spread a hole or an extra electron too widely, which makes such ions too stable. An anion counts only if it holds its electron, in ωB97M-V and at its own structure, since the energy of one that doesn't depends on the basis.", "shared_terms": "Every method's value includes the same spin–orbit shift, from two-component X2C with Boettger's screening, in a split-valence basis, with 30% exact and 70% non-collinear Slater exchange, whose spin part is scaled where a transition metal's spin would otherwise change. In tests that scaling itself lowered a state by up to 0.14 eV (2% of an ionisation energy), and which states had it isn't recorded. The shift can also miss much of a degenerate level's lowering, which matters most in small radicals of heavy metals. Adiabatic values and thresholds are for 0 K, with the same unscaled zero-point energies. Vertical ones have none. An affinity is positive where the anion lies below the neutral.", "neutrals_whose_search_was_refined_in_PBE0-D3(BJ)_in_dft": ["Cp", "OCH3"]}, "checks_against_measurements": ["On 24 measured vertical ionisation energies of transition metals' compounds (d⁰ and d¹⁰ halides and oxides, metallocenes and two carbonyls), ωB97M-V is off by a mean of 0.22 eV (2.3%), which passes the limit of 5% that was set beforehand, as do its trends. It had no case like this one, so this counts as unchecked.", "On 23 measured adiabatic ionisation energies of transition metals' compounds (small oxides, carbonyls, Cp compounds and three monofluorides), ωB97M-V is off by a mean of 0.22 eV (2.9%), which passes the limit of 5% that was set beforehand, as do its trends. It had no case like this one, so this counts as unchecked.", "On 36 measured adiabatic electron affinities of transition metals' compounds (mostly oxides and carbonyls, with only two halides), ωB97M-V is off by a mean of 0.20 eV (9.8%), which passes the limit of 12% that was set beforehand, as do its trends. It had no case like this one, so this counts as unchecked.", "On 14 measured vertical detachment energies (two thirds of them of metal halides' closed-shell anions), ωB97M-V is off by a mean of 0.13 eV (2.7%), but that is too few to judge. It gave no value for 1 more. Its mean signed error is -2.0%, and its largest is 0.22 eV. Its differences between related molecules are 17% off, and 5 of the 5 that are clearly not zero have the right sign. The other methods' mean errors are PBE0-D3(BJ) 11.1% on 14, r²SCAN-D4 15.0% on 14, B2GP-PLYP-D3(BJ) 5.4% on 14, CCSD(T) 1.2% on 14.", "On 16 measured thresholds of dissociative ionisation (of halomethanes, three hydrides and three carbonyls), ωB97M-V is off by a mean of 0.25 eV (2.1%), which passes the limit of 3% that was set beforehand, as do its trends. It had no case like this one, so this counts as unchecked.", "Vertical affinities and the other thresholds have no check of their own."], "check_of_the_search": "120 of these molecules, of up to 25 atoms, were drawn at random and calculated again from other starts, with twice the search. Of 63 main-group ones, 59 kept their ionisation energies and adiabatic affinity within 0.05 eV (about 0.5% of an ionisation energy), and in 1 a value changed by over 0.2 eV or only one search found the ion. Of 57 with a transition metal, 54 kept their ionisation energies and adiabatic affinity within 0.05 eV (about 0.5% of an ionisation energy), and in none a value changed by over 0.2 eV or only one search found the ion.", "check_in_a_second_code": "Psi4 1.11 repeated ωB97M-V's single points for 56 small molecules drawn at random, from its own first guess and with no search for the electronic state. Of 99 adiabatic ionisation energies and affinities, 88 agree within 0.02 eV (about 0.2% of an ionisation energy, or 1% of an affinity), and 9 differ by over 0.1 eV. In 8 of those Psi4's total energies are the higher, as they would be if it stopped in a higher state. The median difference is 0.3 meV. ", "doubts": ["Some of these results are doubtful; see the notes after them."], "ionisation": {"vertical_ionisation_energy": {"eV": {"ωB97M-V": 6.35, "PBE0-D3(BJ)": 6.17, "r²SCAN-D4": 6.09, "B2GP-PLYP-D3(BJ)": 6.17}, "agreement": "They agree on its sign, and span 0.26 eV (4% of ωB97M-V's).", "of_which_eV": {"spin–orbit": 0.0}}, "adiabatic_ionisation_energy": {"eV": {"ωB97M-V": 5.99, "PBE0-D3(BJ)": 5.82, "r²SCAN-D4": 5.73, "B2GP-PLYP-D3(BJ)": 5.82}, "agreement": "They agree on its sign, and span 0.26 eV (4% of ωB97M-V's).", "of_which_eV": {"zero-point": 0.03, "spin–orbit": 0.0}}, "the_ion's_relaxation_from_the_neutral's_structure_in_ωB97M-V_eV": -0.39, "the_orbital_that_is_emptied_in_ωB97M-V": {"percent_on": {"Mo 4d": 71, "C 2p": 16, "O 2p": 8}, "rms_radius_Å": 1.6, "without_that_electron_it_is_a": "doublet"}}, "attachment": {"adiabatic_electron_affinity": {"the_ion_is": "rearranged", "eV": {"ωB97M-V": 0.82, "PBE0-D3(BJ)": 0.79, "r²SCAN-D4": 0.77, "B2GP-PLYP-D3(BJ)": 0.38}, "agreement": "They agree on its sign, and span 0.44 eV (54% of ωB97M-V's).", "of_which_eV": {"zero-point": 0.21, "spin–orbit": 0.0}}, "anion's_vertical_detachment_energy": {"the_ion_is": "rearranged", "eV": {"ωB97M-V": 2.09, "PBE0-D3(BJ)": 1.9, "r²SCAN-D4": 1.71, "B2GP-PLYP-D3(BJ)": 1.77}, "agreement": "They agree on its sign, and span 0.38 eV (18% of ωB97M-V's).", "of_which_eV": {"spin–orbit": 0.0}}, "the_extra_electron's_orbital_in_the_relaxed_anion_in_ωB97M-V": {"percent_on": {"Mo 4d": 62, "O 2p": 18, "C 2p": 15}, "rms_radius_Å": 1.8, "without_that_electron_it_is_a": "triplet"}, "notes": ["At the neutral's structure, MoCp2(OMe)2⁻ isn't bound in these calculations, so no vertical affinity is given.", "MoCp2(OMe)2⁻ has 2 stretched or broken Mo–C bonds (3.76, 3.80 Å).", "A spectrum is unlikely to show the adiabatic value, since that form is so unlike the neutral, and a barrier may lie between them.", "With its dipole of 3.5 D in ωB97M-V, the neutral may hold an electron very weakly at its own structure, farther out than these bases reach."]}, "breaking": {"a_threshold_is": "The least energy that an electron has to bring, for two parts at rest in their lowest forms. An ion can appear later than that, since no barrier or rate of breaking is calculated, and attachment happens only at the molecule's resonances, which aren't calculated either. A negative threshold means that the step gives out energy. To break a bond into neutrals or an ion pair, an electron usually has to excite the molecule first, which can take several eV more than the energy given. Only the breaks that are listed were calculated, and another, such as one within a ligand or the loss of H2 or HX, may need less.", "breaks": [{"parts": [{"species": "MoCp(OMe)2", "name": "(cyclopentadienyl)dimethoxomolybdenum", "spins": {"MoCp(OMe)2": "doublet", "MoCp(OMe)2⁺": "singlet", "MoCp(OMe)2⁻": "triplet"}, "in_ωB97M-V_eV": {"adiabatic ionisation energy": 5.75, "adiabatic electron affinity": 0.74}}, {"species": "Cp", "name": "cyclopentadienyl radical", "spins": {"Cp": "doublet", "Cp⁺": "triplet", "Cp⁻": "singlet"}, "in_ωB97M-V_eV": {"adiabatic ionisation energy": 8.32, "adiabatic electron affinity": 1.78}}], "thresholds": [{"bond dissociation energy at 0 K": "MoCp2(OMe)2 → MoCp(OMe)2 + Cp", "eV": {"ωB97M-V": 2.22, "PBE0-D3(BJ)": 2.26, "r²SCAN-D4": 2.27, "B2GP-PLYP-D3(BJ)": 2.7}, "agreement": "They agree on its sign, and span 0.48 eV (22% of ωB97M-V's).", "of_which_eV": {"zero-point": -0.27, "spin–orbit": 0.0}}, {"dissociative ionisation": "e⁻ + MoCp2(OMe)2 → MoCp(OMe)2⁺ + Cp + 2 e⁻", "eV": {"ωB97M-V": 7.98, "PBE0-D3(BJ)": 7.99, "r²SCAN-D4": 7.98, "B2GP-PLYP-D3(BJ)": 8.2}, "agreement": "They agree on its sign, and span 0.22 eV (3% of ωB97M-V's).", "of_which_eV": {"zero-point": -0.19, "spin–orbit": -0.01}, "dissociation_energy_of_MoCp2(OMe)2⁺_into_these_in_ωB97M-V_eV": 1.99}, {"dissociative ionisation": "e⁻ + MoCp2(OMe)2 → MoCp(OMe)2 + Cp⁺ + 2 e⁻", "eV": {"ωB97M-V": 10.54, "PBE0-D3(BJ)": 10.5, "r²SCAN-D4": 10.47, "B2GP-PLYP-D3(BJ)": 10.89}, "agreement": "They agree on its sign, and span 0.42 eV (4% of ωB97M-V's).", "of_which_eV": {"zero-point": -0.19, "spin–orbit": 0.0}, "dissociation_energy_of_MoCp2(OMe)2⁺_into_these_in_ωB97M-V_eV": 4.56}, {"dissociative attachment": "e⁻ + MoCp2(OMe)2 → MoCp(OMe)2⁻ + Cp", "eV": {"ωB97M-V": 1.49, "PBE0-D3(BJ)": 1.51, "r²SCAN-D4": 1.53, "B2GP-PLYP-D3(BJ)": 1.96}, "agreement": "They agree on its sign, and span 0.47 eV (32% of ωB97M-V's).", "of_which_eV": {"zero-point": -0.38, "spin–orbit": 0.0}, "dissociation_energy_of_MoCp2(OMe)2⁻_into_these_in_ωB97M-V_eV": 2.31}, {"dissociative attachment": "e⁻ + MoCp2(OMe)2 → MoCp(OMe)2 + Cp⁻", "eV": {"ωB97M-V": 0.44, "PBE0-D3(BJ)": 0.53, "r²SCAN-D4": 0.58, "B2GP-PLYP-D3(BJ)": 0.87}, "agreement": "They agree on its sign, and span 0.43 eV (98% of ωB97M-V's).", "of_which_eV": {"zero-point": -0.26, "spin–orbit": 0.0}, "dissociation_energy_of_MoCp2(OMe)2⁻_into_these_in_ωB97M-V_eV": 1.26}, {"ion pair": "e⁻ + MoCp2(OMe)2 → MoCp(OMe)2⁺ + Cp⁻ + e⁻", "eV": {"ωB97M-V": 6.2, "PBE0-D3(BJ)": 6.26, "r²SCAN-D4": 6.29, "B2GP-PLYP-D3(BJ)": 6.36}, "agreement": "They agree on its sign, and span 0.16 eV (3% of ωB97M-V's).", "of_which_eV": {"zero-point": -0.19, "spin–orbit": -0.01}}]}, {"parts": [{"species": "MoCp2(OMe)", "name": "bis(cyclopentadienyl)(methoxo)molybdenum", "spins": {"MoCp2(OMe)": "doublet", "MoCp2(OMe)⁺": "singlet", "MoCp2(OMe)⁻": "singlet"}, "in_ωB97M-V_eV": {"adiabatic ionisation energy": 5.51, "adiabatic electron affinity": 0.78}}, {"species": "OCH3", "name": "methoxy radical", "spins": {"OCH3": "doublet", "OCH3⁺": "singlet", "OCH3⁻": "singlet"}, "in_ωB97M-V_eV": {"adiabatic ionisation energy, to OCH3⁺ (rearranged)": 7.17, "adiabatic electron affinity": 1.46}, "notes": ["OCH3⁺ has 1 stretched or broken C–H bond (1.89 Å) and 1 new O–H contact at a bonding distance (0.98 Å).", "In the search's def2-SVP, the lowest form with the neutral's bonds is a triplet 3.5 eV higher, which may not be a minimum."]}], "thresholds": [{"bond dissociation energy at 0 K": "MoCp2(OMe)2 → MoCp2(OMe) + OCH3", "eV": {"ωB97M-V": 2.26, "PBE0-D3(BJ)": 2.2, "r²SCAN-D4": 2.36, "B2GP-PLYP-D3(BJ)": 2.54}, "agreement": "They agree on its sign, and span 0.34 eV (15% of ωB97M-V's).", "of_which_eV": {"zero-point": -0.2, "spin–orbit": 0.0}}, {"dissociative ionisation": "e⁻ + MoCp2(OMe)2 → MoCp2(OMe)⁺ + OCH3 + 2 e⁻", "eV": {"ωB97M-V": 7.78, "PBE0-D3(BJ)": 7.7, "r²SCAN-D4": 7.86, "B2GP-PLYP-D3(BJ)": 7.84}, "agreement": "They agree on its sign, and span 0.16 eV (2% of ωB97M-V's).", "of_which_eV": {"zero-point": -0.12, "spin–orbit": 0.0}, "dissociation_energy_of_MoCp2(OMe)2⁺_into_these_in_ωB97M-V_eV": 1.79}, {"dissociative ionisation": "e⁻ + MoCp2(OMe)2 → MoCp2(OMe) + OCH3⁺ (rearranged) + 2 e⁻", "eV": {"ωB97M-V": 9.44, "PBE0-D3(BJ)": 9.56, "r²SCAN-D4": 9.8, "B2GP-PLYP-D3(BJ)": 9.71}, "agreement": "They agree on its sign, and span 0.36 eV (4% of ωB97M-V's).", "of_which_eV": {"zero-point": -0.09, "spin–orbit": 0.0}, "dissociation_energy_of_MoCp2(OMe)2⁺_into_these_in_ωB97M-V_eV": 3.45}, {"dissociative attachment": "e⁻ + MoCp2(OMe)2 → MoCp2(OMe)⁻ + OCH3", "eV": {"ωB97M-V": 1.48, "PBE0-D3(BJ)": 1.43, "r²SCAN-D4": 1.58, "B2GP-PLYP-D3(BJ)": 1.59}, "agreement": "They agree on its sign, and span 0.16 eV (11% of ωB97M-V's).", "of_which_eV": {"zero-point": -0.3, "spin–orbit": 0.0}, "dissociation_energy_of_MoCp2(OMe)2⁻_into_these_in_ωB97M-V_eV": 2.3}, {"dissociative attachment": "e⁻ + MoCp2(OMe)2 → MoCp2(OMe) + OCH3⁻", "eV": {"ωB97M-V": 0.8, "PBE0-D3(BJ)": 0.82, "r²SCAN-D4": 0.97, "B2GP-PLYP-D3(BJ)": 1.04}, "agreement": "They agree on its sign, and span 0.24 eV (30% of ωB97M-V's).", "of_which_eV": {"zero-point": -0.23, "spin–orbit": 0.0}, "dissociation_energy_of_MoCp2(OMe)2⁻_into_these_in_ωB97M-V_eV": 1.62}, {"ion pair": "e⁻ + MoCp2(OMe)2 → MoCp2(OMe)⁺ + OCH3⁻ + e⁻", "eV": {"ωB97M-V": 6.31, "PBE0-D3(BJ)": 6.32, "r²SCAN-D4": 6.47, "B2GP-PLYP-D3(BJ)": 6.34}, "agreement": "They agree on its sign, and span 0.16 eV (3% of ωB97M-V's).", "of_which_eV": {"zero-point": -0.15, "spin–orbit": 0.0}}]}], "notes": ["In ωB97M-V the lowest dissociative ionisation here is e⁻ + MoCp2(OMe)2 → MoCp2(OMe)⁺ + OCH3 + 2 e⁻, at 7.78 eV. It's the lowest in the other methods too.", "In ωB97M-V the lowest dissociative attachment here is e⁻ + MoCp2(OMe)2 → MoCp(OMe)2 + Cp⁻, at 0.44 eV. It's the lowest in the other methods too."]}, "structures": [{"species": "MoCp2(OMe)2", "spin": "singlet", "spins_relaxed": ["singlet", "triplet"], "electronic_energies_of_other_low_spins_over_this_one_eV": {"triplet": {"ωB97M-V": 0.49, "PBE0-D3(BJ)": 0.46, "r²SCAN-D4": 0.39, "B2GP-PLYP-D3(BJ)": 0.71}}, "starts_relaxed": {"by the learned potential": 66, "by DFT": 3}, "in_ωB97X-D3(BJ)": {"parts": [{"part": "Mo", "count": 1, "Hirshfeld_charge_e": 0.61}, {"part": "Cp", "count": 2, "distances_Å": {"Mo–C": [2.258, 2.293, 2.296, 2.368, 2.373]}, "Hirshfeld_charge_e": 0.0}, {"part": "OMe", "count": 1, "distances_Å": {"Mo–O": 2.011}, "Hirshfeld_charge_e": -0.33}, {"part": "OMe", "count": 1, "distances_Å": {"Mo–O": 2.011}, "Hirshfeld_charge_e": -0.28}], "angles_degrees": {"Cp–Mo–Cp": [138], "Cp–Mo–O": [104, 105, 107], "O–Mo–O": [80]}, "zero_point_energy_eV": 6.989, "atoms_Å": "Mo 0.000 0.000 0.000; C -2.239 -0.081 0.280; C -1.878 1.304 0.212; C -1.114 1.579 1.378; C -0.973 0.395 2.122; C -1.649 -0.662 1.449; H -2.922 -0.586 -0.395; H -2.174 2.025 -0.547; H -0.608 2.517 1.591; H -0.351 0.286 3.008; H -1.770 -1.684 1.802; C -0.793 -1.191 -1.747; C -0.118 -0.052 -2.296; C 1.261 -0.221 -2.002; C 1.429 -1.401 -1.258; C 0.159 -2.018 -1.068; H -1.840 -1.434 -1.897; H -0.557 0.758 -2.875; H 2.040 0.512 -2.199; H 2.365 -1.726 -0.808; H -0.032 -2.975 -0.588; C 2.270 1.961 0.550; O 1.085 1.687 -0.140; H 2.143 1.956 1.650; H 2.612 2.970 0.248; H 3.080 1.241 0.326; C 1.505 -1.663 1.953; O 1.478 -0.443 1.289; H 1.587 -2.534 1.268; H 2.384 -1.694 2.626; H 0.605 -1.844 2.579"}}, {"species": "MoCp2(OMe)2⁺", "spin": "doublet", "⟨S²⟩_in_ωB97M-V": 0.76, "starts_relaxed": {"by the learned potential": 34, "by DFT": 3}, "in_ωB97X-D3(BJ)": {"parts": [{"part": "Mo", "count": 1, "Hirshfeld_charge_e": 0.75, "Hirshfeld_spin": 0.72}, {"part": "Cp", "count": 1, "distances_Å": {"Mo–C": [2.334, 2.344, 2.349, 2.362, 2.386]}, "Hirshfeld_charge_e": 0.28, "Hirshfeld_spin": 0.03}, {"part": "Cp", "count": 1, "distances_Å": {"Mo–C": [2.323, 2.341, 2.347, 2.354, 2.392]}, "Hirshfeld_charge_e": 0.28, "Hirshfeld_spin": 0.03}, {"part": "OMe", "count": 1, "distances_Å": {"Mo–O": 1.92}, "Hirshfeld_charge_e": -0.16, "Hirshfeld_spin": 0.13}, {"part": "OMe", "count": 1, "distances_Å": {"Mo–O": 1.932}, "Hirshfeld_charge_e": -0.15, "Hirshfeld_spin": 0.09}], "angles_degrees": {"Cp–Mo–Cp": [133], "Cp–Mo–O": [105, 108], "O–Mo–O": [84]}, "zero_point_energy_eV": 7.023, "atoms_Å": "Mo 0.000 0.000 0.000; C -2.335 0.247 -0.074; C -1.770 1.499 0.265; C -1.141 1.354 1.535; C -1.333 0.025 1.978; C -2.041 -0.679 0.977; H -2.903 0.032 -0.977; H -1.781 2.402 -0.343; H -0.558 2.118 2.047; H -0.928 -0.401 2.895; H -2.337 -1.727 1.017; C -0.713 -1.539 -1.613; C -0.317 -0.350 -2.299; C 1.081 -0.202 -2.125; C 1.535 -1.239 -1.284; C 0.422 -2.073 -0.959; H -1.714 -1.967 -1.597; H -0.960 0.306 -2.885; H 1.678 0.628 -2.499; H 2.551 -1.356 -0.909; H 0.445 -2.975 -0.349; C 2.387 1.803 0.062; O 0.995 1.639 -0.109; H 2.722 1.314 0.990; H 2.601 2.882 0.110; H 2.954 1.370 -0.784; C 1.489 -1.705 1.987; O 1.294 -0.460 1.359; H 2.068 -2.395 1.346; H 2.063 -1.541 2.913; H 0.537 -2.201 2.253"}}, {"species": "MoCp2(OMe)2⁻", "spin": "quartet", "⟨S²⟩_in_ωB97M-V": 3.77, "spins_relaxed": ["doublet", "quartet"], "electronic_energies_of_other_low_spins_over_this_one_eV": {"doublet": {"ωB97M-V": 0.11, "PBE0-D3(BJ)": 0.16, "r²SCAN-D4": 0.1, "B2GP-PLYP-D3(BJ)": -0.04}}, "starts_relaxed": {"by the learned potential": 70, "by DFT": 6}, "in_ωB97X-D3(BJ)": {"parts": [{"part": "Mo", "count": 1, "Hirshfeld_charge_e": 0.62, "Hirshfeld_spin": 2.29}, {"part": "Cp", "count": 1, "distances_Å": {"Mo–C": [2.338, 2.348, 2.356, 2.357, 2.374]}, "Hirshfeld_charge_e": -0.28, "Hirshfeld_spin": 0.28}, {"part": "Cp", "count": 1, "distances_Å": {"Mo–C": [2.345, 2.968, 3.046, 3.758, 3.798]}, "Hirshfeld_charge_e": -0.56, "Hirshfeld_spin": 0.12}, {"part": "OMe", "count": 1, "distances_Å": {"Mo–O": 2.009}, "Hirshfeld_charge_e": -0.38, "Hirshfeld_spin": 0.15}, {"part": "OMe", "count": 1, "distances_Å": {"Mo–O": 2.022}, "Hirshfeld_charge_e": -0.39, "Hirshfeld_spin": 0.15}], "angles_degrees": {"Cp–Mo–Cp": [104], "Cp–Mo–O": [105, 106, 123, 127], "O–Mo–O": [90]}, "zero_point_energy_eV": 6.777, "atoms_Å": "Mo 0.000 0.000 0.000; C -0.599 -0.423 2.231; C -0.523 0.990 2.074; C -1.535 1.395 1.156; C -2.213 0.218 0.722; C -1.662 -0.902 1.405; H 0.065 -1.037 2.841; H 0.208 1.645 2.550; H -1.717 2.407 0.797; H -2.982 0.180 -0.049; H -1.957 -1.943 1.272; C -2.665 -0.645 -2.570; C -1.360 -1.099 -2.399; C -0.489 0.048 -2.293; C -1.326 1.213 -2.460; C -2.643 0.790 -2.611; H -3.561 -1.272 -2.621; H -1.035 -2.141 -2.331; H 0.578 0.044 -2.533; H -0.964 2.244 -2.457; H -3.520 1.439 -2.705; C 2.036 -1.879 -1.222; O 1.150 -1.637 -0.180; H 2.763 -2.671 -0.937; H 1.521 -2.231 -2.143; H 2.619 -0.978 -1.506; C 2.708 1.147 0.401; O 1.597 1.163 -0.429; H 3.050 0.117 0.641; H 3.563 1.675 -0.076; H 2.527 1.657 1.377"}}], "notes_on_the_results": {"doubts": ["The methods disagree on the spin of MoCp2(OMe)2⁻: the doublet is lower in B2GP-PLYP-D3(BJ), by up to 0.04 eV. The relaxed MoCp2(OMe)2⁻ is taken as the quartet in every method."]}, "run_times": ["search over shapes, conformers and spins, with the learned potential OrbMol-v2, 3 runs (21 to 31 atoms): 207 to 626 s each on 4 vCPUs (AMD EPYC).", "ωB97X-D3(BJ) relaxations of a neutral species, with its vibrations, and its single points in four functionals and with spin–orbit coupling, and its ions at that structure, its Hartree–Fock orbitals and its dipole in small fields, in PySCF, 3 runs (21 to 31 atoms): 2,191 to 5,647 s each on 16 vCPUs (AMD EPYC, Intel Xeon).", "search over the ions' shapes, conformers and spins, with the learned potential OrbMol-v2, 5 runs (5 to 31 atoms): 28 to 1,083 s each on 4 vCPUs (AMD EPYC).", "ωB97X-D3(BJ) relaxations of a cation, with its vibrations, and its single points in four functionals and with spin–orbit coupling, in PySCF, 3 runs (21 to 31 atoms): 2,244 to 7,352 s each on 16 vCPUs (AMD EPYC).", "ωB97X-D3(BJ) relaxations of an anion, with its vibrations, and its single points in four functionals and with spin–orbit coupling, in PySCF, 3 runs (21 to 31 atoms): 2,386 to 8,811 s each on 16 vCPUs (AMD EPYC).", "ωB97X-D3(BJ) relaxations of a neutral species, with its vibrations, and its single points in four functionals and with spin–orbit coupling, and its ions at that structure, its Hartree–Fock orbitals and its dipole in small fields, in PySCF, 2 runs (5 to 10 atoms): 64 to 519 s each on 4 vCPUs (AMD EPYC).", "ωB97X-D3(BJ) relaxations of a cation, with its vibrations, and its single points in four functionals and with spin–orbit coupling, in PySCF, 2 runs (5 to 10 atoms): 71 to 537 s each on 4 vCPUs (AMD EPYC).", "ωB97X-D3(BJ) relaxations of an anion, with its vibrations, and its single points in four functionals and with spin–orbit coupling, in PySCF, 2 runs (5 to 10 atoms): 70 to 441 s each on 4 vCPUs (AMD EPYC)."]}